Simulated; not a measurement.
{"formula": "Sc11Rh4Al9", "space_group": "Cmmm", "property": "Bader charges", "method": {"name": "r²SCAN, with Bader's analysis of the density", "program": "our DFT code", "known_error": "In our tests on over 100 crystals, our DFT code's and VASP's mean charges of an element differed by 0.01 e in the median, and by about 0.3 e at most, in perchlorates, where our DFT code's match a calculation with all the electrons."}, "notes": ["Sites are numbered by element in the order of the structure's list, and are given only where an element's atoms differ by 0.05 e or more.", "A Bader charge is not an oxidation state: in a salt it's usually smaller, and in an alloy it also counts how the atoms share the space.", "Our own script averages the atoms' charges, and gives any maximum of the density on a bond between two like atoms of a non-metal or metalloid to those atoms.", "Electrons between the atoms, as in an electride, count as an atom's unless the density has a maximum there."], "values": {"mean_charges_e": {"Sc": 1.42, "Rh": -2.18, "Al": -0.77}, "charges_of_unlike_sites_e": {"Sc1": 1.31, "Sc2": 1.53, "Sc3": 1.33, "Sc4": 1.53, "Sc5": 1.4, "Al1": -0.3, "Al2": -0.87, "Al3": -0.8}, "mean_basin_volumes_Å3": {"Sc": 11.9, "Rh": 25.7, "Al": 23.9}}, "structure": {"cell": {"a": 13.508, "b": 20.27, "c": 3.275}, "sites": [["Sc", "2a", 0, 0, 0], ["Sc", "4g", 0.307, 0, 0], ["Sc", "4i", 0, 0.1605, 0], ["Sc", "4i", 0, 0.3728, 0], ["Sc", "8p", 0.2378, 0.173, 0], ["Rh", "8q", 0.1566, 0.3973, 0.5], ["Al", "2c", 0.5, 0, 0.5], ["Al", "8q", 0.1023, 0.2657, 0.5], ["Al", "8q", 0.1466, 0.0698, 0.5]], "relaxed_in": "r²SCAN", "starting_structure": "a calculated one from the Alexandria database"}, "ground_state": {"method": "r²SCAN", "program": "our DFT code", "energy_above_hull_meV_per_atom": 23, "magnetic_order": "none"}, "run_times": {"this_property": ["Our DFT code, r²SCAN single point with Bader charges (24 atoms, 192 k-points): 24 s on 16 vCPUs (AMD EPYC)."]}}